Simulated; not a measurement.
{"formula": "BiIn2Se4", "space_group": "P4/nnc", "property": "point defect", "of": {"defect": "N on Se's site"}, "method": {"name": "r²SCAN+rVV10 supercell at one k-point, searched from several starting structures in PBEsol, corrected for its size, and set against HSE06's band edges", "program": "VASP 6.6.1, with our DFT code for the band edges and the permittivity, and pydefect 0.10.1 for the correction", "known_error": "Twenty-four acceptors' levels were 0.26 eV from measured ones on average, and mostly too deep; formation energies were 0.5 eV off for Schottky and Frenkel pairs, nearly all in halides, and a like calculation of neutral oxygen vacancies was 0.8 eV off."}, "notes": ["Charges from +1 to −1 were calculated, in a supercell of 56 atoms whose images lie 11.1 Å apart. There, at one mean-value k-point, away from Γ, VASP relaxed ten defect structures with PBEsol, and then, with r²SCAN+rVV10, the best at each charge that the defect held. A relaxation stops, often at its first step in the second functional, once it is predicted to gain under 4 meV more in the first or 8 meV in the second, and that gain is counted. One that runs out of steps may have up to 50 meV left. The size correction (after Kumagai and Oba) uses a static permittivity of 10.6 to 19.8 by axis.", "N₂ is taken as no richer than at 1000 K and 1 bar, and all else is at 0 K.", "Only the nearest neighbours are listed, so longer bonds may be left out.", "The remaining notes are on the crystal's structure and ground state.", "Without spin–orbit coupling, the gap in r²SCAN+rVV10 of a compound of Pb, Bi or Po can be far wider than the real one, as it is in PbTe and Bi₂Te₃.", "With spin–orbit coupling a gap in r²SCAN+rVV10 is usually too narrow, so it needn't be nearer the real one than the gap without."], "caution": "Some of these results are doubtful; see the notes after them.", "values": {"host_band_gap_eV": 2.29, "stable_charges": [1, -1], "further_charges_may_be_stable": true, "transition_levels": [{"charges": "+1/-1", "above_valence_band_eV": 0.56, "below_conduction_band_eV": 1.73}], "formation_energy_with_fermi_level_at_valence_band_top_eV": {"+1": 2.74, "-1": 3.86}, "formation_energy_with_fermi_level_in_mid_gap_eV": 2.72, "growth_for_these_energies": {"favours_the_defect": "most", "chemical_potentials_from_elements_at_0_K_eV": {"N": -1.03, "Se": -0.74}, "in_equilibrium_with": ["N₂ gas at 1000 K and 1 bar", "solid BiInSe (structure by analogy)", "solid In₂Se₃ (structure by analogy)"]}}, "structure": {"origin_choice": 2, "cell": {"a": 7.837, "c": 13.611}, "sites": [["Bi", "4e", 0.25, 0.25, 0.1322], ["In", "4c", 0.25, 0.75, 0.75], ["In", "4d", 0.25, 0.75, 0], ["Se", "16k", 0.064, 0.5789, 0.1257]], "relaxed_in": "r²SCAN+rVV10", "starting_structure": "a guess, made by putting other elements into another crystal's structure, and relaxing or resizing it with learned potentials"}, "ground_state": {"method": "r²SCAN+rVV10", "program": "our DFT code", "energy_above_hull_meV_per_atom": 0, "magnetic_order": "none"}, "notes_on_the_results": {"notes": ["Aligned by the mean electrostatic potential, HSE06's valence-band top lies 0.19 eV below r²SCAN+rVV10's, and its conduction-band bottom 0.16 eV above r²SCAN+rVV10's, whose gap is 1.94 eV with the supercell's settings. These values leave out spin–orbit coupling, which narrows the ground state's gap by 0.46 eV. Unless it is said below, a deep level stays put while those edges move, so its depth changes by that edge's shift.", "The level (+1/−1) is where those two charges cross, but the charge 0 may be stable between them, since the search for a trapped hole found only one that has at most a quarter of its orbital on any one atom, and whose depth this method can't give. Such a carrier can still be a small polaron that one atom shares with its neighbours. By r²SCAN or r²SCAN+rVV10, with the self-interaction taken out, most that we examined had over two thirds of their orbital on seven atoms. The charge of +1 may not be stable at all, since the state at a charge of 0 may lie lower.", "At a charge of −1, it has 2 In at 2.13 Å and 1 Bi at 2.22 Å, where Se had 2 In at 2.61 Å and 1 Bi at 2.96 Å, and lies 0.7 Å off the site. At a charge of +1, it has 2 In at 2.16 Å and 1 Bi at 2.16 Å, where Se had 2 In at 2.61 Å and 1 Bi at 2.96 Å, and lies 0.6 Å off the site, and one Bi atom has moved 1.3 Å away from the defect's site.", "At a charge of +1 at least one starting structure didn't settle, or rearranged the whole cell, and is left out.", "These further numbers aren't settled. A state at a charge of 0 isn't counted, since a carrier might trap itself more deeply. If it is counted, then by r²SCAN+rVV10's own states, at +1, 0 and −1, the metastable (0/−1) lies 0.44 eV above the valence-band top. At a charge of 0 the search for a trapped hole found one that is bound by 0.52 eV, but only 22% of it lies on its leading atom. The distortion that traps the hole costs 0.39 eV, so that its light would peak at 1.38 eV.", "The remaining notes are on the crystal's structure and ground state.", "The ground state's band edges weren't searched for again with spin–orbit coupling, so its gap with that may be too wide."]}, "run_times": {"this_property": ["Our DFT code, r²SCAN single point (28 atoms, 18 k-points): 26 s on 4 vCPUs (AMD EPYC).", "Our DFT code, r²SCAN single point (28 atoms, 75 k-points): 13 s on 16 vCPUs (AMD EPYC).", "Our DFT code, r²SCAN single point with band energies, 3 runs (28 atoms, 18 k-points): from 14 s (bands at 16 k-points) to 36 s (bands at 17 k-points) on 16 vCPUs (AMD EPYC), summing to 68 s.", "Our DFT code, HSE06 single point with band energies (28 atoms, 18 k-points, bands at 2 k-points): 4.2 min on 32 vCPUs (AMD EPYC).", "Our DFT code, r²SCAN single point with band energies (28 atoms, 32 k-points, bands at 4 k-points): 14 s on 16 vCPUs (AMD EPYC).", "Our DFT code, r²SCAN DFPT Γ-point phonons, permittivity and Born charges with their ground state (28 atoms, 16 k-points, further k-points of its own for the field's response): 2.0 min on 16 vCPUs (AMD EPYC).", "pydefect, finite-size charge corrections, 39 runs: 2 to 4 s each on 4 vCPUs, summing to 1.9 min.", "Its runs, timed or not, include those on the perfect crystal, and any on an element, but not those behind its hull of competing phases."]}}